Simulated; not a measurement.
{"formula": "Li3La2AlSn4", "space_group": "P-4m2", "property": "orbital make-up of the electronic states", "method": {"name": "r²SCAN, with Löwdin's projections of the states", "program": "our DFT code", "known_error": "In our tests on 61 crystals, our DFT code and VASP agreed within 0.05 eV on a centre and 1 point on a share nine times in ten, but another choice of orbitals often changes a share by 10 to 60% of itself, and typically moves a centre by 0.1 eV, or by 0.3 for an early metal's d and 0.7 for a metal's p."}, "notes": ["Our DFT code projects the states on free atoms' orbitals, made orthogonal by Löwdin's method, and our own script averages over energy, so counts and shares are approximate.", "A shell's centre is the mean energy of the middle 80% of its filled states, over all its element's atoms, and its marks are the means around their 10% and 90% points. Its count includes its share of the bonds, so a formally empty shell has one too.", "Energies are from the Fermi level, and states are counted down to −12 eV, or −17 for La 5d, Al 3p, Sn 5s and Sn 5p. A shell may have gaps between its marks, so its centre is a mean and needn't be a level. Weight in a distant band can pull a mark far out, and the centre too.", "Densities of states are of both spins, and are converged to about 5%, except beside narrow peaks and in dips. Those at the Fermi level are averaged over about 0.1 eV, so beside a steep edge they take in its tail.", "The rest of the states lies in shells that aren't named, such as most elements' outer s, or in no orbital, as between the atoms. Most metals' empty p shells aren't projected on, so their neighbours' counts and shares take in part of that weight.", "The d shell of La is wide enough to take in part of the neighbours' states, so its weight in the filled states and at the Fermi level can be too high.", "The f shell of La is empty in the free atom, so its count is mixed in from other states, and its weight in the filled states and at the Fermi level depends much on the projection.", "These states are calculated without spin–orbit coupling, which would split Sn 5p."], "values": {"filled_shells": {"La 5d": {"electrons_per_atom": 2.1, "centre_eV": -2.08, "lower_mark_eV": -6.4, "upper_mark_eV": -0.6}, "La 4f": {"electrons_per_atom": 0.2, "centre_eV": -1.3, "lower_mark_eV": -4.0, "upper_mark_eV": -0.3}, "Al 3p": {"electrons_per_atom": 2.1, "centre_eV": -3.56, "lower_mark_eV": -7.8, "upper_mark_eV": -1.5}, "Sn 5s": {"electrons_per_atom": 1.4, "centre_eV": -7.48, "lower_mark_eV": -9.1, "upper_mark_eV": -3.8}, "Sn 5p": {"electrons_per_atom": 3.1, "centre_eV": -2.29, "lower_mark_eV": -5.1, "upper_mark_eV": -0.8}}, "states_at_the_fermi_level_per_eV_per_atom": 0.091, "mean_states_per_eV_per_atom_in_ranges_from_the_fermi_level": {"−1.5 to 0 eV": 0.39, "−0.3 to 0 eV": 0.16, "0 to 0.3 eV": 0.1, "0 to 1.5 eV": 0.53}, "shares_at_the_fermi_level_percent": {"Sn 5p": 48, "La 5d": 32, "La 4f": 7, "Sn 5s": 5, "Al 3p": 3, "the rest": 6}, "states_at_the_fermi_level_per_eV_per_atom_of_its_element": {"La 5d": 0.14, "La 4f": 0.032, "Al 3p": 0.025, "Sn 5s": 0.012, "Sn 5p": 0.11}}, "structure": {"cell": {"a": 4.512, "c": 11.472}, "sites": [["Li", "1a", 0, 0, 0], ["Li", "2g", 0, 0.5, 0.3686], ["La", "2g", 0, 0.5, 0.7419], ["Al", "1b", 0.5, 0.5, 0], ["Sn", "1c", 0.5, 0.5, 0.5], ["Sn", "1d", 0, 0, 0.5], ["Sn", "2g", 0, 0.5, 0.1429]], "relaxed_in": "r²SCAN", "starting_structure": "a calculated one from the Alexandria database"}, "ground_state": {"method": "r²SCAN", "program": "our DFT code", "energy_above_hull_meV_per_atom": 0, "magnetic_order": "none"}, "notes_on_the_results": {"notes": ["Within 1.5 eV of the Fermi level the density of states, per eV and atom and averaged over about 0.1 eV, is highest (1.64) at the upper end of that range. Within 1.5 eV of the Fermi level it is lowest (0.052) at +0.05 eV."]}, "run_times": {"this_property": ["Our DFT code, r²SCAN single point with density of states (10 atoms, 192 k-points, 1,350-point k-mesh for the density of states): 35 s on 16 vCPUs (Intel Xeon)."]}}